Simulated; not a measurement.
{"formula": "ZnSeF", "space_group": "C2", "property": "relaxed structure and formation energy", "method": {"name": "r²SCAN", "program": "dft", "known_error": "On oxides and halides in our tests, it missed measured formation enthalpies by 0.07 eV per atom and volumes by 1% on average. Its competing phases and elements may have used one too. Put on one zero, their energies agreed within 0.13 meV per atom in nine of ten, but about one magnetic run in fifty ended in another state."}, "notes": ["A learned potential took the relaxation's first steps, and DFT finished it. No distortion of lower symmetry was looked for, except any that an order of spins or orbitals brings, so the crystal may be unstable against one.", "The hull is built from a list of measured and predicted phases of these elements, in the same method. Most of those were relaxed by a learned potential and then loosely by DFT, which in a few left the potential's cell as it was.", "A label such as F1 counts that element's sites, in the structure's order.", "The formation energy is relative to hcp Zn, trigonal Se and F₂ molecules.", "Our list of phases has no other structure of this formula, so none was compared.", "The gap in r²SCAN is typically 20 to 30% too narrow, by our tests."], "structure": {"cell": {"a": 8.45, "b": 6.36, "c": 5.956, "beta": 127.99}, "sites": [["Zn", "4c", 0.1335, 0, 0.3747], ["Se", "4c", 0.0276, 0.6367, 0.3248], ["F", "2a", 0, 0.1161, 0], ["F", "2b", 0, 0.1477, 0.5]], "relaxed_in": "r²SCAN", "before_relaxation": {"source": "a calculated one from the Alexandria database", "space_group": "C2", "cell": {"a": 8.565, "b": 6.565, "c": 6.068, "beta": 126.1}, "sites": [["Zn", "4c", 0.1348, 0, 0.3728], ["Se", "4c", 0.0385, 0.642, 0.3372], ["F", "2a", 0, 0.1046, 0], ["F", "2b", 0, 0.1466, 0.5]]}}, "values": {"formation_energy_eV_per_atom": -1.462, "energy_above_hull_meV_per_atom": 117, "cohesive_energy_eV_per_atom": 3.09, "band_gap_eV": 1.79, "gap_is_direct": false, "least_direct_gap_eV": 1.99, "density_g_per_cm3": 4.3, "volume_Å3_per_atom": 21.02, "magnetic_order": "none", "dimensions_of_bonding": 3, "is_polar": true, "nearest_neighbours_Å": {"Zn–F": 1.92, "Se–Se": 2.4}, "neighbours": {"Zn": "2 F at 1.92 and 1.94 Å (101° apart) and 2 Se at 2.42 and 2.43 Å [ZnF₂Se₂ tetrahedron, angles 101 to 128°]", "Se": "1 Se at 2.40 Å and 2 Zn at 2.42 and 2.43 Å", "F1": "2 Zn at 1.92 Å (135° apart)", "F2": "2 Zn at 1.94 Å (122° apart)"}, "shortest_distances_of_other_pairs_Å": {"Zn–Zn": 3.39}, "lowest_mixture_of_other_formulas": [{"formula": "ZnF2", "space_group": "P4_2/mnm", "share_of_atoms": 0.5, "formation_energy_eV_per_atom": -2.591, "structure_is_from": "the Materials Project"}, {"formula": "ZnSe", "space_group": "F-43m", "share_of_atoms": 0.333, "formation_energy_eV_per_atom": -0.851, "structure_is_from": "the Materials Project"}, {"formula": "Se", "share_of_atoms": 0.167}], "energy_above_that_mixture_meV_per_atom": 117}, "notes_on_the_results": {"notes": ["Through its 2 Se and 2 F, Zn shares corners with 4 Zn (Zn–F/Se–Zn 94 to 135°).", "No moments survive from a start with parallel spins.", "The band gap is indirect, from the zone-boundary point k = (0.5, 0.5, 0) to a point near k = (0.47, 0, −0.47). The least direct gap lies at a point near k = (0.62, 0.03, −0.49). Here k is in the reciprocal axes of the conventional cell."]}, "run_times": {"relaxation_and_ground_state": ["The learned potential PET-MAD, first guess at the structure, which DFT may not use (6 atoms): 15 s on 4 vCPUs (AMD EPYC).", "r²SCAN single point, 2 runs (6 atoms): 12 s (72 k-points, spin-polarised) and 21 s (7×7×7 k-mesh) on 4 vCPUs (AMD EPYC).", "r²SCAN relaxation (6 atoms, 72 k-points, 6 steps): 19 s on 4 vCPUs (AMD EPYC).", "r²SCAN single point with band energies, 3 runs (6 atoms, 72 k-points): from 10 s (bands at 27 k-points) to 16 s (bands at 141 k-points) on 4 vCPUs (AMD EPYC), summing to 40 s.", "Together these used 7.1 vCPU-minutes."]}}